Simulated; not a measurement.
{"formula": "Na2BiPaO6", "space_group": "R3", "property": "band gap", "method": {"name": "HSE06, without phonons or spin–orbit coupling, but for the values that name the coupling", "program": "dft", "known_error": "In our three tests on gaps that end in an empty f level, HSE06 without spin–orbit coupling lay 0 to 1.1 eV above the measured optical gap."}, "notes": ["HSE06's band edges were sought on its k-mesh, at points where the ground state's bands lie at or near their edges, and where its own levels pointed to a narrower gap. So a place that symmetry doesn't fix is usually taken from those bands, and is only rough.", "The change that spin–orbit coupling makes to the gap is from HSE06 made self-consistent with it.", "Coordinates of k are in the reciprocal axes of the conventional cell.", "The remaining notes are on the crystal's structure and ground state.", "Few compounds of Pa have been made, so a missing competing phase is likelier than usual."], "values": {"band_gap_eV": 3.15, "gap_type": "indirect", "valence_top_at": "zone-boundary point k = (0.5, 0, 0.5)", "conduction_bottom_at": "zone-boundary point k = (0, 0.5, 1)", "least_direct_gap_eV": 3.61, "least_direct_gap_at": "near k = (0.37, −0.09, 1.45)", "band_gap_with_spin_orbit_eV": 3.0, "least_direct_gap_with_spin_orbit_eV": 3.49}, "structure": {"cell": {"a": 5.761, "c": 14.637}, "sites": [["Na", "3a", 0, 0, 0], ["Na", "3a", 0, 0, 0.4995], ["Bi", "3a", 0, 0, 0.7278], ["Pa", "3a", 0, 0, 0.2284], ["O", "9b", 0.0737, 0.3359, 0.8052], ["O", "9b", 0.0788, 0.7319, 0.3071]], "relaxed_in": "r²SCAN", "starting_structure": "a calculated one from the Alexandria database"}, "ground_state": {"method": "r²SCAN", "program": "dft", "energy_above_hull_meV_per_atom": 27, "band_gap_eV": 2.21, "band_gap_with_spin_orbit_eV": 2.09, "magnetic_order": "none"}, "run_times": {"this_property": ["HSE06 single point with band energies, 2 runs (10 atoms): 20 s (4×4×4 k-mesh, bands at 1 k-point) and 29 s (3×3×3 k-mesh, bands at 4 k-points) on 16 vCPUs.", "HSE06+SOC single point with band energies (10 atoms, 3×3×3 k-mesh, bands at 4 k-points): 1.9 min on 16 vCPUs (Intel Xeon).", "Together these used 44 vCPU-minutes."]}}